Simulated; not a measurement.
{"formula": "BiNi2BP2O10", "space_group": "P2_1/m", "property": "altermagnetism and spin splitting", "method": {"name": "r²SCAN+U (U = 2.4 eV on Ni)", "program": "dft", "known_error": "Its classing of a given order agreed with a second analysis for all 137 antiferromagnets in our tests, so it is as sure as the calculated order and structure."}, "notes": ["These values belong to the calculated collinear order, which may well not be the real one, and another order would have others.", "In the calculated order, spins are opposed in half of the Ni–Ni pairs at 3.24 Å. The real crystal's pattern can be another.", "The values leave out spin–orbit coupling.", "The remaining notes are on the crystal's structure and ground state.", "In our tests on oxides of divalent Mn or Ni, the gap in r²SCAN with a U was mostly too narrow, by up to 1.8 eV.", "r²SCAN+U can choose the wrong magnetic order, or give one to a crystal that really has none."], "values": {"is_altermagnet": false, "largest_spin_moment_within_a_sphere_μB": 1.73, "best_other_order_less_best_altermagnet_meV_per_magnetic_atom": -2.8}, "structure": {"cell": {"a": 5.052, "b": 11.262, "c": 6.335, "beta": 107.1}, "sites": [["Bi", "2e", 0.2489, 0.25, 0.0566], ["Ni", "4f", 0.1509, 0.6058, 0.6648], ["B", "2e", 0.4377, 0.25, 0.512], ["P", "4f", 0.2937, 0.5645, 0.2144], ["O", "2e", 0.1513, 0.25, 0.3639], ["O", "2e", 0.6258, 0.25, 0.3743], ["O", "4f", 0.0833, 0.5492, 0.3451], ["O", "4f", 0.1463, 0.6253, 0.9922], ["O", "4f", 0.4303, 0.0518, 0.1815], ["O", "4f", 0.4658, 0.1446, 0.6542]], "relaxed_in": "r²SCAN+U (U = 2.4 eV on Ni)", "starting_structure": "a measured one from the Crystallography Open Database"}, "ground_state": {"method": "r²SCAN+U", "program": "dft", "energy_above_hull_meV_per_atom": 0, "magnetic_order": "antiferromagnetic"}, "notes_on_the_results": {"notes": ["It isn't an altermagnet, since an inversion takes one spin's atoms to the other's, which makes the two spins' bands the same at every k-point. Of the orders that were searched, the best altermagnet lies 2.8 meV per Ni higher. That compares the best order of each sort on the structure and k-points of the search's rougher runs, and so leaves out what each gains by relaxing."]}}